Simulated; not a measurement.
{"material": "amorphous SiO₂/largely crystalline HfO₂ with an oxide layer of 50% Tb and 50% Ti", "family": "dipole layers between amorphous silica and largely crystalline hafnia", "design": {"dopant": "Tb", "codopant": "Ti", "share": 50}, "added_cations_1e14_per_cm2": {"Tb": 3.63, "Ti": 3.63}, "method": "Learned potentials made this structure. NEP89 quenched the two films, and PET-MAD relaxed them, and then, with every mass set to 25 u, melted the middle of the stack at 5000 K, held it at 3200 K for 4.5 ps, cooled it to 1400 K in 9 ps and then to 100 K, and relaxed it. r²SCAN in our DFT code at 500 eV (PAW, Γ point, dipole correction) then relaxed it for up to 12 steps, towards 0.12 eV/Å. Atoms tagged 0 stayed where the potentials put them, and those tagged 2 moved as one body. The undoped stacks' and crystalline oxides' values were calculated beforehand in our DFT code, with the same PAW files. A threshold shift is the vacuum step of a blank, which is the same stack with a layer of HfO₂, less this stack's. The learned potential is poor for open 4f shells, so it melted Y in place of Tb, and only the DFT relaxation tells the two apart. There Tb is trivalent, with its 4f electrons held in the core, so their levels are left out of the gap.", "check_against_measurements": "This method missed its check: for six elements, differences between mean shifts were 0.32 V off, where 0.25 was allowed and predicting no change gives 0.44. That supports a large change's direction, and not its size. The other quantities are unchecked. No measured shift was compared for Tb. Measured with Ti alone, in other stacks: about +0.25 V for 1 nm of its oxide (Maeng et al., Applied Physics Letters 96, 082905, 2010).", "limits": "There is no silicon channel, gate metal or fixed charge, and the layer was put at the interface by hand. The potentials have no explicit long-range electrostatics. PET-MAD's energies favour large dipoles more than r²SCAN's do, so it probably exaggerates differences between layers. The slab's free faces can set its gap. The melt's height is fixed by an assumed volume for each oxide, which the added thickness mostly repeats.", "note": "This is one small glass. Its step scatters from glass to glass by 0.6 to 1.2 V, depending on the layer, so only the mean of many is a prediction. A state's shares are as our DFT code divides it among the atoms, and another division would give other shares.", "caution": "Some of these results are doubtful; see the notes after them.", "zero_of_the_shifts": "The blank only adds HfO₂ to HfO₂, which should shift nothing, yet its vacuum step lies 0.26 ± 0.05 V from that of the stack with no layer, for an unknown cause. So the zero of these shifts is unsure by about that much, and those from the blank were mostly more negative than the measured ones. This layer's mean shift is negative from the blank and positive from the stack with no layer, so the calculation doesn't show which way it moves a threshold.", "threshold_shift_of_all_cells_V": {"mean": -0.234, "standard_error": 0.068, "cells": 128, "mean_from_the_stack_with_no_layer": 0.031}, "r2SCAN": {"vacuum_step_hafnia_less_silica_eV": -1.248, "slab_gap_eV": 3.351, "highest_filled_state_shares": {"O": 0.94, "Si": 0.03, "Hf": 0.0, "Tb": 0.01, "Ti": 0.02}, "lowest_empty_state_shares": {"O": 0.21, "Si": 0.0, "Hf": 0.01, "Tb": 0.0, "Ti": 0.77}, "threshold_shift_V": -0.148, "largest_force_left_eV_per_angstrom": 0.083, "dopants": {"Tb": {"effective_coordination_number": 5.67, "oxygen_bond_angstrom": 2.316, "share_of_its_oxygens_on_Si": 0.32, "share_of_its_oxygens_on_Hf": 0.58}, "Ti": {"effective_coordination_number": 4.22, "oxygen_bond_angstrom": 1.873, "share_of_its_oxygens_on_Si": 0.24, "share_of_its_oxygens_on_Hf": 0.71}}, "Si_O_Si_bridges": 43, "oxygens_on_one_Si": 10, "O_O_bonds": 0}, "structure_from_the_learned_potentials": {"cell_angstrom": [10.5, 10.5, 29.0], "elements": "O O Si O Si O O O O O Si Si O O O O O O O Si O O Si O O O O O Si O O O O Si O Si O Si O O Si O O O Si O O O Si O Si Si Si Si Si O O O O O O O O O Si Si Si Si O Si O Si O O O Hf O O O O O O O Hf Hf O O O O O Hf Hf O O O O O O Hf Hf O O Hf O Hf O O Hf Hf O Hf Hf O O Hf O Hf O O Hf O O O O O O Hf O Hf O O Hf O O O Hf O Hf Hf O O Hf Hf O O Tb O Tb O O O Ti O O O Tb O Ti O O Ti Tb O O O Ti", "tags": "1110110010000111110001001100101010111010100110110100000000110000011111112122121211122221112122111121111112211221122212222121222211221112112221121111111111111111111111", "positions_angstrom": [[0.968, 3.268, 11.703], [10.164, 4.733, 9.369], [2.455, 0.352, 9.345], [2.556, 7.418, 8.616], [0.629, 1.813, 11.087], [7.6, 1.896, 10.811], [2.048, 0.667, 7.789], [3.734, 3.728, 5.855], [1.603, 9.536, 9.76], [0.396, 8.59, 7.571], [4.088, 7.032, 8.265], [5.14, 9.681, 6.736], [4.251, 5.845, 7.178], [3.266, 0.187, 12.487], [6.264, 6.497, 11.625], [9.021, 2.659, 18.119], [0.053, 7.374, 9.747], [0.687, 5.786, 11.602], [7.866, 5.01, 7.466], [4.957, 4.532, 6.54], [5.914, 10.472, 7.938], [9.981, 1.825, 9.924], [1.022, 4.642, 8.429], [4.654, 8.32, 7.475], [8.258, 10.495, 9.133], [6.638, 8.769, 10.102], [7.579, 8.41, 7.767], [7.849, 2.363, 8.205], [6.862, 2.264, 12.189], [9.134, 9.117, 5.694], [3.783, 8.781, 16.14], [1.551, 3.405, 7.517], [6.944, 4.486, 9.748], [1.189, 8.236, 8.919], [5.429, 1.354, 11.963], [10.061, 5.985, 10.45], [8.626, 5.84, 11.161], [7.139, 3.821, 8.285], [3.108, 4.853, 12.126], [9.204, 5.132, 5.323], [1.778, 4.624, 11.271], [6.347, 9.361, 5.661], [3.873, 10.435, 6.063], [2.137, 4.733, 9.644], [7.136, 5.16, 11.201], [7.524, 7.031, 5.58], [4.008, 6.538, 14.04], [1.981, 1.577, 10.235], [2.306, 0.413, 6.205], [4.012, 0.129, 9.867], [7.704, 5.474, 5.918], [7.001, 9.549, 8.761], [0.225, 5.644, 5.711], [2.143, 3.384, 5.975], [7.676, 8.526, 6.141], [5.615, 3.677, 7.756], [6.231, 4.824, 5.511], [2.024, 1.841, 5.472], [4.796, 6.919, 9.69], [0.342, 0.737, 12.264], [0.423, 7.21, 5.255], [0.58, 5.734, 7.304], [1.295, 9.807, 5.539], [1.266, 4.502, 5.146], [0.193, 8.676, 5.979], [3.221, 5.143, 13.771], [9.16, 5.363, 16.348], [8.45, 1.54, 9.513], [9.564, 10.172, 14.54], [5.633, 7.733, 10.809], [0.511, 1.036, 16.578], [4.46, 0.089, 11.451], [9.155, 6.898, 22.019], [4.851, 8.894, 11.728], [7.405, 9.65, 23.793], [5.658, 8.361, 23.413], [5.591, 0.172, 18.284], [2.159, 4.378, 21.83], [9.212, 8.064, 17.907], [3.909, 1.968, 23.852], [7.426, 3.058, 19.997], [9.156, 5.36, 18.068], [3.896, 8.222, 19.633], [9.161, 3.119, 23.418], [0.407, 0.534, 22.319], [5.663, 4.369, 21.833], [0.411, 1.968, 23.846], [9.024, 0.204, 18.322], [3.723, 3.747, 14.405], [0.057, 6.253, 16.268], [9.156, 8.362, 23.412], [9.133, 9.315, 19.727], [3.902, 9.652, 23.787], [7.406, 7.21, 23.84], [0.346, 0.234, 20.196], [2.133, 0.329, 18.409], [3.923, 0.311, 20.172], [5.42, 2.644, 18.615], [7.407, 5.779, 22.313], [7.296, 1.536, 18.573], [5.895, 8.233, 17.777], [2.846, 2.844, 18.684], [5.633, 9.311, 19.739], [0.338, 5.581, 20.091], [2.151, 9.352, 19.774], [3.904, 7.212, 23.839], [3.907, 4.407, 23.785], [2.103, 4.38, 19.682], [0.172, 1.432, 18.48], [0.402, 9.653, 23.784], [3.905, 5.781, 22.313], [7.36, 6.848, 18.25], [0.383, 8.209, 19.934], [7.411, 1.966, 23.854], [3.908, 0.534, 22.325], [0.409, 4.408, 23.781], [5.766, 9.987, 16.291], [5.661, 9.62, 21.835], [2.158, 6.9, 22.015], [5.661, 3.116, 23.42], [2.16, 1.648, 22.031], [2.071, 0.182, 14.594], [5.657, 6.894, 22.023], [5.132, 10.323, 14.462], [2.154, 9.624, 21.829], [9.159, 4.373, 21.83], [2.16, 3.12, 23.415], [5.66, 1.645, 22.038], [2.016, 10.015, 16.522], [7.031, 1.196, 16.52], [9.158, 1.648, 22.034], [7.408, 0.531, 22.326], [1.872, 8.32, 17.922], [7.398, 8.204, 19.844], [3.8, 0.976, 16.582], [2.156, 8.364, 23.409], [3.94, 5.18, 20.204], [5.76, 4.35, 19.681], [0.406, 5.783, 22.308], [7.412, 4.406, 23.788], [9.151, 9.623, 21.833], [9.154, 4.079, 19.689], [0.435, 6.854, 18.354], [0.407, 7.212, 23.835], [7.458, 9.078, 15.704], [3.716, 8.68, 13.803], [1.669, 5.524, 14.237], [8.755, 1.765, 15.332], [7.335, 0.249, 20.212], [7.978, 6.51, 16.229], [5.714, 5.622, 18.109], [3.929, 1.442, 18.409], [9.434, 7.352, 14.164], [2.136, 5.699, 18.165], [7.461, 5.582, 20.064], [3.834, 1.588, 14.238], [6.738, 3.926, 12.194], [9.049, 8.36, 15.675], [7.557, 1.856, 13.547], [0.693, 8.63, 15.624], [0.615, 10.014, 13.643], [3.906, 7.089, 17.668], [1.454, 8.344, 13.238], [9.051, 3.97, 15.636], [0.441, 3.066, 19.735], [0.7, 7.049, 14.439]]}, "structure_after_r2SCAN": {"cell_angstrom": [10.5, 10.5, 29.0], "elements": "O O Si O Si O O O O O Si Si O O O O O O O Si O O Si O O O O O Si O O O O Si O Si O Si O O Si O O O Si O O O Si O Si Si Si Si Si O O O O O O O O O Si Si Si Si O Si O Si O O O Hf O O O O O O O Hf Hf O O O O O Hf Hf O O O O O O Hf Hf O O Hf O Hf O O Hf Hf O Hf Hf O O Hf O Hf O O Hf O O O O O O Hf O Hf O O Hf O O O Hf O Hf Hf O O Hf Hf O O Tb O Tb O O O Ti O O O Tb O Ti O O Ti Tb O O O Ti", "tags": "1110110010000111110001001100101010111010100110110100000000110000011111112122121211122221112122111121111112211221122212222121222211221112112221121111111111111111111111", "positions_angstrom": [[0.984, 3.303, 11.614], [10.16, 4.716, 9.361], [2.457, 0.324, 9.327], [2.556, 7.418, 8.616], [0.681, 1.9, 10.879], [7.816, 1.927, 10.897], [2.048, 0.667, 7.789], [3.734, 3.728, 5.855], [1.532, 9.556, 9.763], [0.396, 8.59, 7.571], [4.088, 7.032, 8.265], [5.14, 9.681, 6.736], [4.251, 5.845, 7.178], [3.216, 0.095, 12.441], [6.236, 6.436, 11.636], [8.514, 2.1, 18.023], [0.045, 7.36, 9.735], [0.608, 5.798, 11.617], [7.866, 5.01, 7.466], [4.957, 4.532, 6.54], [5.914, 10.472, 7.938], [10.067, 1.886, 9.688], [1.022, 4.642, 8.429], [4.654, 8.32, 7.475], [8.241, 10.499, 9.174], [6.601, 8.743, 10.09], [7.579, 8.41, 7.767], [7.849, 2.363, 8.205], [6.796, 2.156, 12.134], [9.134, 9.117, 5.694], [3.294, 8.502, 16.034], [1.551, 3.405, 7.517], [6.925, 4.457, 9.746], [1.189, 8.236, 8.919], [5.477, 1.184, 11.687], [10.016, 5.975, 10.42], [8.586, 5.803, 11.134], [7.139, 3.821, 8.285], [3.012, 4.993, 12.243], [9.204, 5.132, 5.323], [1.761, 4.693, 11.277], [6.347, 9.361, 5.661], [3.873, 10.435, 6.063], [2.13, 4.81, 9.656], [7.105, 5.092, 11.212], [7.524, 7.031, 5.58], [3.678, 6.256, 14.568], [2.091, 1.643, 10.139], [2.306, 0.413, 6.205], [3.968, -0.048, 9.831], [7.704, 5.474, 5.918], [7.001, 9.549, 8.761], [0.225, 5.644, 5.711], [2.143, 3.384, 5.975], [7.676, 8.526, 6.141], [5.615, 3.677, 7.756], [6.231, 4.824, 5.511], [2.024, 1.841, 5.472], [4.809, 6.86, 9.673], [0.344, 0.772, 11.954], [0.423, 7.21, 5.255], [0.58, 5.734, 7.304], [1.295, 9.807, 5.539], [1.266, 4.502, 5.146], [0.193, 8.676, 5.979], [2.922, 4.958, 13.925], [8.711, 4.819, 16.244], [8.495, 1.554, 9.496], [9.446, 10.221, 13.995], [5.628, 7.676, 10.801], [0.005, 0.554, 16.488], [4.426, -0.04, 11.414], [8.624, 6.28, 21.908], [4.775, 8.762, 11.727], [6.874, 9.032, 23.682], [5.127, 7.743, 23.302], [5.083, -0.391, 18.161], [1.628, 3.76, 21.718], [8.686, 7.469, 17.852], [3.378, 1.35, 23.74], [6.905, 2.506, 19.902], [8.63, 4.793, 17.939], [3.408, 7.64, 19.39], [8.63, 2.501, 23.306], [-0.124, -0.084, 22.208], [5.132, 3.751, 21.721], [-0.12, 1.35, 23.735], [8.532, -0.351, 18.243], [3.333, 3.48, 14.39], [-0.498, 5.841, 16.163], [8.625, 7.744, 23.3], [8.624, 8.736, 19.62], [3.371, 9.034, 23.676], [6.875, 6.592, 23.728], [-0.167, -0.348, 20.093], [1.621, -0.254, 18.287], [3.405, -0.306, 20.067], [4.896, 2.089, 18.538], [6.876, 5.161, 22.202], [6.789, 0.991, 18.516], [5.462, 7.676, 17.528], [2.288, 2.255, 18.666], [5.095, 8.731, 19.614], [-0.191, 5.015, 19.976], [1.682, 8.745, 19.628], [3.373, 6.594, 23.728], [3.376, 3.789, 23.674], [1.587, 3.841, 19.572], [-0.313, 0.882, 18.424], [-0.128, 9.035, 23.672], [3.374, 5.163, 22.202], [6.835, 6.264, 18.162], [-0.096, 7.644, 19.809], [6.88, 1.348, 23.743], [3.377, -0.084, 22.214], [-0.122, 3.79, 23.669], [5.52, 9.464, 16.215], [5.13, 9.002, 21.723], [1.627, 6.282, 21.904], [5.13, 2.498, 23.308], [1.629, 1.03, 21.92], [1.789, -0.202, 14.472], [5.126, 6.276, 21.912], [4.84, 9.956, 14.454], [1.624, 9.006, 21.718], [8.628, 3.755, 21.718], [1.629, 2.502, 23.304], [5.129, 1.027, 21.927], [1.464, 9.54, 16.364], [6.578, 0.699, 16.465], [8.627, 1.03, 21.922], [6.878, -0.087, 22.215], [1.361, 7.762, 17.729], [6.85, 7.629, 19.718], [3.241, 0.661, 16.524], [1.625, 7.746, 23.297], [3.414, 4.594, 20.115], [5.22, 3.8, 19.565], [-0.125, 5.165, 22.196], [6.881, 3.788, 23.676], [8.62, 9.005, 21.722], [8.632, 3.523, 19.575], [-0.027, 6.297, 18.242], [-0.124, 6.594, 23.724], [7.299, 8.698, 15.606], [3.395, 8.44, 13.737], [1.338, 5.326, 14.244], [8.42, 1.28, 15.324], [6.813, -0.337, 20.107], [7.477, 5.93, 16.086], [5.187, 5.077, 17.998], [3.408, 0.895, 18.319], [9.006, 6.883, 13.984], [1.644, 5.143, 18.041], [6.939, 5.011, 19.952], [3.523, 1.304, 14.379], [6.682, 3.835, 12.166], [8.632, 7.558, 15.687], [7.219, 1.675, 13.57], [0.061, 8.203, 15.51], [0.422, 9.962, 13.22], [3.418, 6.571, 17.226], [1.152, 8.124, 13.093], [8.73, 3.455, 15.504], [-0.088, 2.514, 19.646], [0.296, 6.825, 14.14]]}, "notes_on_the_results": {"known_limit": "Where our DFT code holds a lanthanide's 4f shell in the core, it uses pslibrary's PAW files with an added f projector. That projector was set by agreement with VASP, so a repeat in VASP isn't wholly independent. "}, "run_times": ["melt and quench of 2 cells with the learned potential PET-MAD, 64 runs (166 atoms): 2,041 to 7,983 s each on 4 vCPUs (AMD EPYC, Intel Xeon).", "r²SCAN relaxation in our DFT code, 128 runs (166 atoms): 125 to 1,268 s each on 16 vCPUs (AMD EPYC, Intel Xeon).", "HSE06 single point in our DFT code, 4 runs (166 atoms): 578 to 921 s each on 16 vCPUs (AMD EPYC, Intel Xeon)."]}